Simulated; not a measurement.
{"formula": "Pb7SnTe8", "space_group": "Fm-3m", "property": "barrier to an ion's migration", "of": {"ion": "Te", "charge": -2, "mechanism": "vacancy", "path": "the easiest"}, "method": {"name": "r²SCAN+rVV10 in a supercell, on paths from nudged elastic bands in the learned potential PET-MAD", "program": "The DFT code, with UPET 0.3.1 and ASE 3.30 for the paths", "known_error": "For doubly charged ions in crystals without moments we have compared only four barriers with measurements, which plain r²SCAN missed by 0.1 to 0.3 eV, three of them too low."}, "notes": ["The values leave out spin–orbit coupling.", "The remaining notes are on the crystal's structure and ground state.", "Without spin–orbit coupling, the gap in r²SCAN+rVV10 of a compound of Pb, Bi or Po can be far wider than the real one, as it is in PbTe and Bi₂Te₃.", "With spin–orbit coupling a gap in r²SCAN+rVV10 is usually too narrow, so it needn't be nearer the real one than the gap without."], "caution": "Some of these results are doubtful; see the notes after them.", "structure": {"cell": {"a": 12.943}, "sites": [["Pb", "4a", 0, 0, 0], ["Pb", "24d", 0, 0.25, 0.25], ["Sn", "4b", 0.5, 0.5, 0.5], ["Te", "8c", 0.25, 0.25, 0.25], ["Te", "24e", 0.2527, 0, 0]], "relaxed_in": "r²SCAN+rVV10", "starting_structure": "an ordered model of a disordered alloy, made by putting other elements into a structure from the Materials Project or the Crystallography Open Database and relaxing it with the learned potential PET-OMat"}, "values": {"barrier_eV": null}, "ground_state": {"method": "r²SCAN+rVV10", "program": "dft", "energy_above_hull_meV_per_atom": 2, "magnetic_order": "none"}, "notes_on_the_results": {"notes": ["No barrier is given, since with the charge of Te as a simple ion, the vacancy's supercell has an empty level that is no higher than the top of the crystal's valence band, so the vacancy wouldn't keep that charge in r²SCAN+rVV10.", "The search ran in the learned potential PET-MAD, in a supercell of 64 atoms that repeats every 12.9 Å, with the crystal's lattice held. The vacancy is made by removing Te²⁻, against a uniform background charge.", "As the potential relaxes it in this supercell, without DFT, the vacancy is lowest at Te2. It is 0.04 eV higher at Te1. In r²SCAN+rVV10, Te1 is the lowest, and Te2 is 0.01 eV higher.", "Energies are counted from the vacancy's lowest form, and the potential's values, in the same supercell, are in brackets. Those come from structures that the potential relaxed and DFT didn't. The vacancy's hops calculated in r²SCAN+rVV10 are one from Te2 to Te2, of 4.63 Å along ⟨110⟩, with its saddle at 1.02 eV (1.37); one from Te2 to Te2, of 4.53 Å along ⟨110⟩, at 1.10 eV (1.40).", "The potential's own energies, on structures that it relaxed and DFT didn't, give 1.40 eV in this supercell. Taken as they stand, DFT's give a path in all three directions at 1.10 eV. That figure fails a check, so it may be far off, and doesn't count as a value.", "In the supercell the potential has 1.40 eV for the saddle that limits its own easiest path, and on the same structures, with no atom moved, a second potential, PET-OMat, has 1.12 eV."]}, "run_times": {"this_property": ["The learned potential PET-MAD, relaxations and nudged elastic bands for a vacancy's hops (63 atoms, at least 4 paths, minima and saddles relaxed again with 255 atoms): 15 min on 16 vCPUs (AMD EPYC).", "The learned potential PET-MAD, finite-difference Hessian to precondition DFT's steps, 4 runs (63 atoms): 45 to 53 s each on 4 vCPUs (AMD EPYC), summing to 3.4 min.", "r²SCAN+rVV10 single point, 21 runs (63 atoms, 4 k-points, charged cell): 17 to 34 s each on 16 vCPUs (AMD EPYC), summing to 9.0 min.", "Together these used 6.6 vCPU-hours."]}}